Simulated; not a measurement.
{"formula": "W4Rh5Zn", "space_group": "P4/mmm", "property": "relaxed structure and formation energy", "method": {"name": "r²SCAN", "program": "our DFT code", "known_error": "On alloys and other crystals with few anions or none in our tests, it missed measured formation enthalpies by 0.05 eV per atom and volumes by 1.5% on average. Its competing phases and elements may have used any of our builds. Put on one zero, their energies agreed within 0.13 meV per atom in nine of ten, but about one magnetic run in fifty ended in another state."}, "notes": ["A learned potential took the relaxation's first steps, and DFT finished it. No distortion of lower symmetry was looked for, except any that an order of spins or orbitals brings, so the crystal may be unstable against one.", "The values with spin–orbit coupling rest on a further run, with no atom moved. All the others leave it out. In our tests on six compounds, our DFT code and VASP differed by 0.01 eV per atom on average in the coupling's effect on the formation energy.", "The hull is built from a list of measured and predicted phases of these elements, in the same method. Most of those were relaxed by a learned potential and then loosely by DFT, which in a few left the potential's cell as it was.", "In our tests the cohesive energies of 22 transition metals missed by 0.4 eV per atom on average, and a compound carries its elements' errors in proportion.", "The states at the Fermi level are averaged over about 0.1 eV.", "A label such as W1 counts that element's sites, in the structure's order.", "The formation energy is relative to bcc W, fcc Rh and hcp Zn.", "Our list of phases has no other structure of this formula, so none was compared."], "structure": {"cell": {"a": 2.761, "c": 18.854}, "sites": [["W", "2g", 0, 0, 0.103], ["W", "2g", 0, 0, 0.3089], ["Rh", "1c", 0.5, 0.5, 0], ["Rh", "2h", 0.5, 0.5, 0.2052], ["Rh", "2h", 0.5, 0.5, 0.4061], ["Zn", "1b", 0, 0, 0.5]], "relaxed_in": "r²SCAN", "before_relaxation": {"source": "a calculated one from the Alexandria database", "space_group": "P4/mmm", "cell": {"a": 2.781, "c": 19.108}, "sites": [["W", "2g", 0, 0, 0.1028], ["W", "2g", 0, 0, 0.3082], ["Rh", "1c", 0.5, 0.5, 0], ["Rh", "2h", 0.5, 0.5, 0.2046], ["Rh", "2h", 0.5, 0.5, 0.4046], ["Zn", "1b", 0, 0, 0.5]]}}, "values": {"formation_energy_eV_per_atom": -0.229, "energy_above_hull_meV_per_atom": 30, "cohesive_energy_eV_per_atom": 6.28, "band_gap_eV": 0.0, "states_at_fermi_level_per_eV_per_atom": 0.45, "unenhanced_sommerfeld_coefficient_mJ_per_K2_per_mol_of_atoms": 1.06, "density_g_per_cm3": 15.2, "volume_Å3_per_atom": 14.37, "magnetic_order": "none", "formation_energy_with_spin_orbit_eV_per_atom": -0.218, "band_gap_with_spin_orbit_eV": 0.0, "states_at_fermi_level_with_spin_orbit_per_eV_per_atom": 0.45, "dimensions_of_bonding": 3, "is_polar": false, "nearest_neighbours_Å": {"Rh–Zn": 2.64, "W–Rh": 2.68}, "neighbours": {"W1": "8 Rh (4 at 2.74 and 4 at 2.75 Å) and 4 W at 2.76 Å [cuboctahedron]", "W2": "8 Rh (4 at 2.68 and 4 at 2.76 Å) and 4 W at 2.76 Å [cuboctahedron]", "Rh1": "8 W at 2.75 Å and 4 Rh at 2.76 Å [cuboctahedron]", "Rh2": "8 W (4 at 2.74 and 4 at 2.76 Å) and 4 Rh at 2.76 Å [cuboctahedron]", "Rh3": "4 Zn at 2.64 Å, 4 W at 2.68 Å and 4 Rh at 2.76 Å [cuboctahedron]", "Zn": "8 Rh at 2.64 Å and 4 Zn at 2.76 Å [cuboctahedron]"}, "shortest_distances_of_other_pairs_Å": {"W–Zn": 3.6}, "lowest_mixture_of_other_formulas": [{"formula": "WRh2", "space_group": "Pnma", "share_of_atoms": 0.57, "formation_energy_eV_per_atom": -0.264, "structure_is_from": "Alexandria"}, {"formula": "WRh6Zn5", "space_group": "Cmmm", "share_of_atoms": 0.24, "formation_energy_eV_per_atom": -0.452, "structure_is_by_analogy": true}, {"formula": "W", "share_of_atoms": 0.19}], "energy_above_that_mixture_meV_per_atom": 30}, "notes_on_the_results": {"notes": ["No lower state came from starting with parallel spins."]}, "run_times": {"relaxation_and_ground_state": ["The learned potential PET-MAD, first guess at the structure, which DFT may not use (10 atoms): 15 s on 4 vCPUs (AMD EPYC).", "Our DFT code, r²SCAN single point, 5 runs (10 atoms): from 10 s (242 k-points, light settings) to 21 s (676 k-points) on 4 vCPUs (AMD EPYC), summing to 83 s.", "Our DFT code, r²SCAN relaxation (10 atoms, 256 k-points, 5 steps): 21 s on 4 vCPUs (AMD EPYC).", "Our DFT code, r²SCAN relaxation (10 atoms, 676 k-points, 4 steps): 11 s on 16 vCPUs (AMD EPYC).", "Our DFT code, r²SCAN single point with band energies (10 atoms, 392 k-points, bands at 177 k-points): 10 s on 16 vCPUs (AMD EPYC).", "Our DFT code, r²SCAN single point with density of states (10 atoms, 162 k-points, 1,296-point k-mesh for the density of states): 17 s on 4 vCPUs (AMD EPYC).", "Our DFT code, r²SCAN+SOC single point with density of states (10 atoms, 162 k-points, 1,296-point k-mesh for the density of states): 27 s on 16 vCPUs (AMD EPYC).", "Together these used 22 vCPU-minutes."]}}